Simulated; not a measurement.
{"formula": "PtCu3Au2", "space_group": "Cmmm", "property": "orbital make-up of the electronic states", "method": {"name": "r²SCAN, with Löwdin's projections of the states", "program": "our DFT code", "known_error": "In our tests on 61 crystals, our DFT code and VASP agreed within 0.05 eV on a centre and 1 point on a share nine times in ten, but another choice of orbitals often changes a share by 10 to 60% of itself, and typically moves a centre by 0.1 eV, or by 0.3 for an early metal's d and 0.7 for a metal's p."}, "notes": ["Our DFT code projects the states on free atoms' orbitals, made orthogonal by Löwdin's method, and our own script averages over energy, so counts and shares are approximate.", "A shell's centre is the mean energy of the middle 80% of its filled states, over all its element's atoms, and its marks are the means around their 10% and 90% points. Its count includes its share of the bonds, so a formally empty shell has one too.", "Energies are from the Fermi level, and states are counted down to −12 eV. A shell may have gaps between its marks, so its centre is a mean and needn't be a level. Weight in a distant band can pull a mark far out, and the centre too.", "Densities of states are of both spins, and are converged to about 5%, except beside narrow peaks and in dips. Those at the Fermi level are averaged over about 0.1 eV, so beside a steep edge they take in its tail.", "These states are calculated without spin–orbit coupling, which would split Au 5d and Pt 5d."], "caution": "Some of these results are doubtful; see the notes after them.", "structure": {"cell": {"a": 4.003, "b": 12, "c": 7.054}, "sites": [["Pt", "4i", 0, 0.1677, 0], ["Cu", "4k", 0, 0, 0.244], ["Cu", "8n", 0, 0.3315, 0.2439], ["Au", "2b", 0.5, 0, 0], ["Au", "2c", 0.5, 0, 0.5], ["Au", "4j", 0, 0.1661, 0.5]], "relaxed_in": "r²SCAN", "starting_structure": "a calculated one from the Alexandria database"}, "values": {"filled_shells": {"Pt 5d": {"electrons_per_atom": 9.2, "centre_eV": -2.99, "lower_mark_eV": -5.5, "upper_mark_eV": -0.9}, "Cu 3d": {"electrons_per_atom": 9.8, "centre_eV": -2.43, "lower_mark_eV": -4.4, "upper_mark_eV": -1.3}, "Au 5d": {"electrons_per_atom": 9.7, "centre_eV": -4.83, "lower_mark_eV": -6.5, "upper_mark_eV": -2.2}}, "states_at_the_fermi_level_per_eV_per_atom": 0.28, "mean_states_per_eV_per_atom_in_ranges_from_the_fermi_level": {"−1.5 to 0 eV": 0.89, "−0.3 to 0 eV": 0.31, "0 to 0.3 eV": 0.26, "0 to 1.5 eV": 0.26}, "shares_at_the_fermi_level_percent": {"Cu 3d": 22, "Pt 5d": 20, "Au 5d": 9, "the rest": 49}, "states_at_the_fermi_level_per_eV_per_atom_of_its_element": {"Pt 5d": 0.34, "Cu 3d": 0.12, "Au 5d": 0.072}}, "ground_state": {"method": "r²SCAN", "program": "our DFT code", "energy_above_hull_meV_per_atom": 0, "magnetic_order": "none"}, "notes_on_the_results": {"notes": ["Within 1.5 eV of the Fermi level the density of states, per eV and atom and averaged over about 0.1 eV, is highest (1.59) at the lower end of that range. Within 1.5 eV of the Fermi level it is lowest (0.23) at +0.45 eV.", "The rest of the states lies in shells that aren't named, such as most elements' outer s, or in no orbital, as between the atoms. At the Fermi level it is so large that the named shells are a poor description. Most metals' empty p shells aren't projected on, so their neighbours' counts and shares take in part of that weight."]}, "run_times": {"this_property": ["Our DFT code, r²SCAN single point with density of states (12 atoms, 405 k-points, 2,890-point k-mesh for the density of states): 52 s on 16 vCPUs (AMD EPYC)."]}}